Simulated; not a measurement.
{"formula": "CuVO3", "space_group": "R-3", "property": "point defect", "of": {"defect": "Dy on Cu's site"}, "method": {"name": "r²SCAN supercell at one k-point, searched from several starting structures in PBEsol, corrected for its size, and set against HSE06's band edges, with the 4f electrons of Dy held in the core, as many as Dy³⁺ has", "program": "VASP 6.6.1, with our DFT code for the band edges and the permittivity, and pydefect 0.10.1 for the correction", "known_error": "This sort of defect wasn't checked systematically, but donors' levels deeper than 0.1 eV were 0.4 eV from measured ones on average, and anion vacancies' 0.6 eV; any level at which the 4f shell of Dy gains or loses an electron is missing, and so is any charge that needs one; formation energies were 0.5 eV off for Schottky and Frenkel pairs, nearly all in halides, and a like calculation of neutral oxygen vacancies was 0.8 eV off."}, "notes": ["Charges from +2 to 0 were calculated, in a supercell of 80 atoms whose images lie 9.9 Å apart. There, at one mean-value k-point, away from Γ, VASP relaxed nine defect structures with PBEsol, and then, with r²SCAN, the best at each charge that the defect held. A relaxation stops, often at its first step in the second functional, once it is predicted to gain under 4 meV more in the first or 8 meV in the second, and that gain is counted. One that runs out of steps may have up to 50 meV left. The size correction (after Kumagai and Oba) uses a static permittivity of 17 to 46 by axis.", "O₂ is taken as no richer than at 1000 K and 1 bar, and all else is at 0 K.", "Only the nearest neighbours are listed, so longer bonds may be left out.", "The remaining notes are on the crystal's structure and ground state.", "r²SCAN puts Cu's and Ag's filled d levels too high, so such a compound's gap is typically 0.8 to 1.5 eV too narrow, and can close."], "caution": "Some of these results are doubtful; see the notes after them.", "structure": {"cell": {"a": 4.929, "c": 14.059}, "sites": [["Cu", "6c", 0, 0, 0.1415], ["V", "6c", 0, 0, 0.3552], ["O", "18f", 0.0078, 0.37, 0.9237]], "relaxed_in": "r²SCAN", "starting_structure": "a calculated one from the Materials Project"}, "values": {"host_band_gap_eV": 1.45, "stable_charges": [2, 1, 0], "further_charges_may_be_stable": true, "transition_levels": [{"charges": "+2/+1", "above_valence_band_eV": 1.37, "below_conduction_band_eV": 0.09, "kind": "shallow donor"}, {"charges": "+1/0", "above_valence_band_eV": 1.43, "below_conduction_band_eV": 0.02, "kind": "shallow donor"}], "formation_energy_with_fermi_level_at_valence_band_top_eV": {"+2": 0.24, "+1": 1.61, "0": 3.04}, "formation_energy_with_fermi_level_in_mid_gap_eV": 1.7, "growth_for_these_energies": {"favours_the_defect": "most", "chemical_potentials_from_elements_at_0_K_eV": {"Dy": -8.66, "Cu": 0.0}, "in_equilibrium_with": ["elemental Cu", "solid V₆O₁₃ from the Materials Project", "solid DyVO₄ from the Materials Project"]}}, "ground_state": {"method": "r²SCAN", "program": "our DFT code", "energy_above_hull_meV_per_atom": 0, "magnetic_order": "none"}, "notes_on_the_results": {"notes": ["Aligned by the mean electrostatic potential, HSE06's valence-band top lies 0.66 eV below r²SCAN's, and its conduction-band bottom 0.09 eV above r²SCAN's, whose gap is 0.71 eV with the supercell's settings. Unless it is said below, a deep level stays put while those edges move, so its depth changes by that edge's shift.", "The level (+2/+1) is shallow: no deeper state of its electron was found by a search that began in PBEsol, and a hydrogen-like model with a calculated band mass of 1.8 free-electron masses binds it by roughly 0.088 eV. The level (+1/0) is shallow: no deeper state of its electron was found by a search that began in PBEsol, and a hydrogen-like model with a calculated band mass of 1.8 free-electron masses binds it by roughly 0.022 eV.", "At a charge of +2, it has 6 O at 2.17 to 2.28 Å, where Cu had 6 O at 2.02 to 2.24 Å.", "The 4f electrons of Dy are held in the core, so any band edge, level or trapping that they would bring is left out. No run was made at a negative charge, since the search stops where PBEsol shows no level of the defect's own for more electrons, so such a state isn't ruled out."]}, "run_times": {"this_property": ["Our DFT code, r²SCAN single point (10 atoms, 98 k-points): 5 s on 4 vCPUs (AMD EPYC).", "Our DFT code, HSE06 single point with band energies (10 atoms, 196 k-points, bands at 6 k-points): 85 s on 16 vCPUs (AMD EPYC).", "Our DFT code, r²SCAN single point with band energies (10 atoms, 200 k-points, bands at 4 k-points): 5 s on 4 vCPUs (AMD EPYC).", "Our DFT code, r²SCAN DFPT Γ-point phonons, permittivity and Born charges with their ground state (10 atoms, 432 k-points, further k-points of its own for the field's response): 3.4 min on 4 vCPUs (Intel Xeon Platinum 8259CL).", "pydefect, finite-size charge corrections, 5 runs: 2 to 3 s each on 4 vCPUs, summing to 13 s.", "Its runs, timed or not, include those on the perfect crystal, and any on an element, but not those behind its hull of competing phases."]}}